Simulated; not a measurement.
{"formula": "Sc6Ni2Si", "space_group": "Immm", "property": "orbital make-up of the electronic states", "method": {"name": "r²SCAN, with Löwdin's projections of the states", "program": "our DFT code", "known_error": "In our tests on 61 crystals, our DFT code and VASP agreed within 0.05 eV on a centre and 1 point on a share nine times in ten, but another choice of orbitals often changes a share by 10 to 60% of itself, and typically moves a centre by 0.1 eV, or by 0.3 for an early metal's d and 0.7 for a metal's p."}, "notes": ["Our DFT code projects the states on free atoms' orbitals, made orthogonal by Löwdin's method, and our own script averages over energy, so counts and shares are approximate.", "A shell's centre is the mean energy of the middle 80% of its filled states, over all its element's atoms, and its marks are the means around their 10% and 90% points. Its count includes its share of the bonds, so a formally empty shell has one too.", "Energies are from the Fermi level, and states are counted down to −12 eV, or −17 for Sc 3d and Si 3p. A shell may have gaps between its marks, so its centre is a mean and needn't be a level. Weight in a distant band can pull a mark far out, and the centre too.", "Densities of states are of both spins, and are converged to about 5%, except beside narrow peaks and in dips. Those at the Fermi level are averaged over about 0.1 eV, so beside a steep edge they take in its tail.", "The rest of the states lies in shells that aren't named, such as most elements' outer s, or in no orbital, as between the atoms. Most metals' empty p shells aren't projected on, so their neighbours' counts and shares take in part of that weight.", "The d shell of Sc is wide enough to take in part of the neighbours' states, so its weight in the filled states and at the Fermi level can be too high."], "values": {"filled_shells": {"Sc 3d": {"electrons_per_atom": 1.9, "centre_eV": -1.6, "lower_mark_eV": -3.6, "upper_mark_eV": -0.2}, "Ni 3d": {"electrons_per_atom": 8.8, "centre_eV": -2.44, "lower_mark_eV": -3.1, "upper_mark_eV": -1.6}, "Si 3p": {"electrons_per_atom": 3.4, "centre_eV": -2.77, "lower_mark_eV": -4.2, "upper_mark_eV": -1.3}}, "states_at_the_fermi_level_per_eV_per_atom": 0.68, "mean_states_per_eV_per_atom_in_ranges_from_the_fermi_level": {"−1.5 to 0 eV": 0.73, "−0.3 to 0 eV": 0.76, "0 to 0.3 eV": 0.86, "0 to 1.5 eV": 1.26}, "shares_at_the_fermi_level_percent": {"Sc 3d": 71, "Ni 3d": 9, "Si 3p": 2, "the rest": 18}, "states_at_the_fermi_level_per_eV_per_atom_of_its_element": {"Sc 3d": 0.73, "Ni 3d": 0.27, "Si 3p": 0.12}}, "structure": {"cell": {"a": 8.644, "b": 8.71, "c": 9.239}, "sites": [["Sc", "8l", 0, 0.3012, 0.233], ["Sc", "8m", 0.1991, 0, 0.1723], ["Sc", "8n", 0.2868, 0.3182, 0], ["Ni", "4g", 0, 0.1531, 0], ["Ni", "4i", 0, 0, 0.3705], ["Si", "2b", 0, 0.5, 0.5], ["Si", "2d", 0.5, 0, 0.5]], "relaxed_in": "r²SCAN", "starting_structure": "a calculated one from the Alexandria database"}, "ground_state": {"method": "r²SCAN", "program": "our DFT code", "energy_above_hull_meV_per_atom": 39, "magnetic_order": "none"}, "notes_on_the_results": {"notes": ["Within 1.5 eV of the Fermi level the density of states, per eV and atom and averaged over about 0.1 eV, is highest (1.71) at +0.85 eV. Within 1.5 eV of the Fermi level it is lowest (0.54) at −0.85 eV."]}, "run_times": {"this_property": ["Our DFT code, r²SCAN single point with density of states (18 atoms, 6×6×6 k-mesh, 11×11×11 k-mesh for the density of states): 72 s on 16 vCPUs (AMD EPYC)."]}}